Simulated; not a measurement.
{"formula": "Cs2CeSnS4", "space_group": "P2/m", "property": "spin–orbit splittings at the band edges", "method": {"name": "r²SCAN with spin–orbit coupling", "program": "dft", "known_error": "In our tests on 11 semiconductors with no atom heavier than tellurium, r²SCAN's split-off energies were typically 5% under the measured ones (in Carrier and Wei, arXiv:cond-mat/0403409), while its gaps are usually too narrow, and its spin splittings have had only one test against measurement (Sakano et al., arXiv:1205.3005)."}, "notes": ["The bands, and so the gap, were made self-consistent with spin–orbit coupling, with no atom moved.", "The crystal has an inversion, which with time reversal keeps every level twofold, so no band's spins are split.", "Coordinates of k are in the reciprocal axes of the conventional cell.", "The remaining notes are on the crystal's structure and ground state.", "r²SCAN leaves the 4f electron of trivalent Ce at the Fermi level, which can make an insulator a metal. A partly filled 4f shell has several states in r²SCAN, and a calculation can end in one that is up to 0.1 eV per atom above the lowest.", "The ground state's two gaps alone don't show whether spin–orbit coupling has inverted the bands.", "With spin–orbit coupling a gap in r²SCAN+rVV10 is usually too narrow, unless the bands are inverted, so it needn't be nearer the real one than the gap without."], "caution": "Some of these results are doubtful; see the notes after them.", "structure": {"cell": {"a": 7.314, "b": 4.178, "c": 8.239, "beta": 106.52}, "sites": [["Cs", "1a", 0, 0, 0], ["Cs", "1e", 0.5, 0.5, 0], ["Ce", "1f", 0, 0.5, 0.5], ["Sn", "1g", 0.5, 0, 0.5], ["S", "2m", 0.2178, 0, 0.6826], ["S", "2n", 0.2544, 0.5, 0.3166]], "relaxed_in": "r²SCAN+rVV10", "starting_structure": "a calculated one from the Alexandria database"}, "values": {"r²SCAN_gap_without_the_coupling_eV": 0.29, "r²SCAN_gap_with_the_coupling_eV": 0.16, "valence_top_at": "zone-boundary point k = (0.5, 0, 0)", "conduction_bottom_at": "zone-boundary point k = (0.5, 0.5, 0)", "valence_spin_splitting_meV": 0, "valence_spin_splitting_coefficient_α_eV_Å": 0, "conduction_spin_splitting_meV": 0, "conduction_spin_splitting_coefficient_α_eV_Å": 0}, "ground_state": {"method": "r²SCAN+rVV10", "program": "dft", "energy_above_hull_meV_per_atom": 83, "magnetic_order": "none"}, "notes_on_the_results": {"notes": ["In so narrow a gap the coupling may have inverted the bands, which this calculation doesn't check.", "Without the coupling, neither edge is a threefold level that lies clear of the other bands, so no split-off energy is given.", "The remaining notes are on the crystal's structure and ground state.", "In r²SCAN+rVV10, a gap as narrow as this crystal's is often half the real one, or less.", "Its Ce comes out tetravalent, with no moment, which is doubtful in a compound without N, O, F or Cl: in our tests Ce was trivalent in all 30 such compounds that had a gap and a measured structure, though most of their formulas ask for that. So the real crystal, if it exists, may have moments on Ce, and then a narrower gap or none, whatever the method's usual error."]}, "run_times": {"this_property": ["r²SCAN single point, 2 runs (8 atoms): 11 s (36 k-points) and 35 s (168 k-points) on 4 vCPUs (Intel Xeon).", "r²SCAN single point with band energies (8 atoms, 100 k-points, bands at 170 k-points): 11 s on 16 vCPUs (Intel Xeon).", "r²SCAN single point with band energies, 2 runs (8 atoms, 100 k-points): 23 s (bands at 9 k-points) and 25 s (bands at 45 k-points) on 4 vCPUs (Intel Xeon).", "r²SCAN+SOC single point with band energies (8 atoms, 72 k-points, with a search for the band edges over many further k-points): 14 s on 16 vCPUs (Intel Xeon).", "Together these used 13 vCPU-minutes."]}}